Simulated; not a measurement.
{"material": "amorphous SiO₂/largely crystalline HfO₂ with an oxide layer of 50% Gd and 50% Sm, at 3.6×10¹⁴ cations/cm²", "family": "thinner and thicker dipole layers between amorphous silica and largely crystalline hafnia", "design": {"dopant": "Sm", "codopant": "Gd", "share": 50, "cations": 4}, "added_cations_1e14_per_cm2": {"Gd": 1.81, "Sm": 1.81}, "method": "Learned potentials made this structure. NEP89 quenched the two films, and PET-MAD relaxed them, and then, with every mass set to 25 u, melted the middle of the stack at 5000 K, held it at 3200 K for 4.5 ps, cooled it to 1400 K in 9 ps and then to 100 K, and relaxed it. r²SCAN in VASP at 420 eV (PAW, Γ point, dipole correction) then relaxed it for up to 12 steps, towards 0.12 eV/Å. Atoms tagged 0 stayed where the potentials put them, and those tagged 2 moved as one body. A threshold shift is the vacuum step of a blank, which is the same stack with a layer of HfO₂, less this stack's. The learned potential is poor for open 4f shells, so it melted Y in place of Gd, and only the DFT relaxation tells the two apart. There Gd is trivalent, with its 4f electrons held in the core, so their levels are left out of the gap. The learned potential is poor for open 4f shells, so it melted Y in place of Sm, and only the DFT relaxation tells the two apart. There Sm is trivalent, with its 4f electrons held in the core, so their levels are left out of the gap. Our DFT code has no PAW file of Eu, Gd or Yb with 4f in the core, so VASP calculated these cells. The undoped ones are our DFT code's. The blank's layer has as many cations as this one. What HSE06 adds to the blank is taken from a blank with eight. No cell was tested for whether bonds still join the silica to the hafnia.", "check_against_measurements": "At this dose the method failed its check. With La, Al and Y, mean shifts from the blank were 0.165 V off, where predicting no shift gives 0.166, though the three came out in the measured order. From the stack with no layer, which wasn't the check's zero, they were 0.05 V off. The measured values were interpolated or scaled from other doses, and the other elements and quantities are unchecked at this one. Measured with Gd alone, in other stacks: about −0.35 V from a cap of unknown dose, though +0.11 V without the gate's silicon overlayer (Caraveo-Frescas et al., Applied Physics Letters, 2012). No measured shift was compared for Sm.", "limits": "There is no silicon channel, gate metal or fixed charge, and the layer was put at the interface by hand. The potentials have no explicit long-range electrostatics. PET-MAD's energies favour large dipoles more than r²SCAN's do, so it probably exaggerates differences between layers. The slab's free faces can set its gap. The melt's height is fixed by an assumed volume for each oxide, which the added thickness mostly repeats.", "note": "This is one small glass. Its step scatters from glass to glass by 0.6 to 1.2 V, depending on the layer, so only the mean of many is a prediction. A state's shares are of its weight inside VASP's PAW spheres, and another division would give other shares.", "caution": "Some of these results are doubtful; see the notes after them.", "zero_of_the_shifts": "The blank only adds HfO₂ to HfO₂, which should shift nothing, yet its vacuum step lies 0.21 ± 0.05 V from that of the stack with no layer, for an unknown cause. So the zero of these shifts is unsure by about that much, and those from the blank were mostly more negative than the measured ones.", "threshold_shift_of_all_cells_V": {"mean": -0.301, "standard_error": 0.076, "cells": 128, "mean_from_the_stack_with_no_layer": -0.088}, "r2SCAN": {"vacuum_step_hafnia_less_silica_eV": -1.436, "slab_gap_eV": 4.269, "highest_filled_state_shares": {"Si": 0.0, "O": 0.94, "Hf": 0.06, "Sm": 0.0, "Gd": 0.0}, "lowest_empty_state_shares": {"Si": 0.02, "O": 0.16, "Hf": 0.79, "Sm": 0.01, "Gd": 0.03}, "threshold_shift_V": -0.78, "largest_force_left_eV_per_angstrom": 0.136, "dopants": {"Gd": {"effective_coordination_number": 5.66, "oxygen_bond_angstrom": 2.298, "share_of_its_oxygens_on_Si": 0.64, "share_of_its_oxygens_on_Hf": 0.64}, "Sm": {"effective_coordination_number": 4.56, "oxygen_bond_angstrom": 2.285, "share_of_its_oxygens_on_Si": 0.7, "share_of_its_oxygens_on_Hf": 0.6}}, "Si_O_Si_bridges": 39, "oxygens_on_one_Si": 18, "O_O_bonds": 0}, "structure_from_the_learned_potentials": {"cell_angstrom": [10.5, 10.5, 28.0], "elements": "Si O Si Si Si O O Si O O Si O O O O O Si O Si O O O O Si O Si Si O O O O Si O O O Si Si Si O O O Si Si Si Si O Si O O O O O O Si O O Si O O O O O O O O O Si O O Si O O Hf Hf O O O O Hf O Hf O O O O O O O Hf O O O O Hf Hf O O O Hf Hf O O Hf Hf O O O Hf O O O O O O O Hf Hf O Hf O O O O O O O O Hf O Hf O Hf Hf O O Hf O Hf O Hf O Hf Hf O O O O Sm O O Gd Gd O Sm", "tags": "0001010000011000011101010110001101000011101101101010110000110100111010112122212111221112112122221221222122112211222122111122111212112112212211111111111111", "positions_angstrom": [[4.517, 4.554, 6.254], [3.075, 4.313, 6.948], [4.161, 9.939, 6.271], [7.011, 7.982, 12.346], [8.043, 7.101, 6.337], [3.995, 0.708, 10.389], [4.951, 3.144, 5.598], [3.866, 0.668, 8.752], [1.1, 3.578, 8.614], [8.564, 9.489, 8.703], [5.426, 1.963, 6.615], [9.64, 10.387, 10.925], [3.768, 1.664, 12.846], [9.339, 2.092, 8.342], [1.422, 2.11, 6.507], [8.844, 5.83, 5.74], [1.598, 0.598, 7.088], [3.945, 9.366, 14.971], [3.122, 0.622, 11.778], [7.474, 8.811, 11.025], [9.036, 8.365, 6.399], [1.955, 4.871, 12.794], [6.899, 2.22, 7.18], [0.757, 2.611, 15.721], [2.257, 0.732, 8.566], [5.687, 5.572, 11.165], [8.86, 9.138, 10.24], [7.51, 6.721, 7.834], [4.508, 1.939, 7.969], [8.569, 0.456, 6.446], [3.099, 7.385, 13.588], [1.1, 5.374, 16.048], [5.689, 4.797, 7.361], [0.643, 5.931, 17.507], [2.621, 10.382, 6.052], [6.006, 6.187, 8.133], [9.541, 4.578, 6.456], [8.461, 1.982, 6.961], [9.83, 0.629, 13.413], [5.701, 6.184, 9.681], [9.898, 7.885, 10.424], [9.264, 9.726, 7.235], [2.745, 6.165, 12.356], [7.492, 3.952, 14.796], [1.624, 3.633, 7.061], [2.628, 5.042, 15.882], [0.125, 10.45, 12.203], [5.227, 0.574, 5.8], [5.976, 4.021, 11.188], [0.638, 4.596, 6.197], [4.213, 5.938, 11.773], [5.017, 7.252, 7.412], [0.509, 8.87, 12.661], [4.132, 8.715, 13.462], [9.304, 4.631, 8.089], [4.519, 5.859, 5.263], [5.155, 7.275, 5.786], [0.322, 10.137, 7.28], [6.652, 0.869, 13.633], [5.572, 8.474, 12.905], [6.736, 7.377, 5.402], [5.907, 3.913, 14.491], [4.384, 8.617, 5.365], [4.37, 9.854, 7.911], [6.81, 6.416, 12.006], [9.919, 3.601, 10.583], [0.262, 7.473, 11.727], [8.979, 3.137, 5.939], [8.243, 5.343, 14.711], [10.008, 3.449, 8.974], [1.768, 7.012, 11.343], [9.984, 6.368, 12.627], [3.736, 2.868, 21.217], [2.086, 6.862, 18.599], [8.98, 1.457, 20.731], [3.738, 1.495, 22.691], [1.989, 3.986, 20.914], [3.514, 0.296, 18.271], [0.238, 2.871, 21.212], [5.492, 7.748, 16.952], [4.057, 9.157, 17.306], [10.031, 1.675, 16.293], [5.485, 1.457, 20.731], [3.734, 6.755, 22.662], [3.766, 2.728, 19.02], [0.873, 0.0, 18.29], [9.049, 9.12, 18.058], [1.991, 9.242, 20.903], [5.447, 6.466, 18.578], [1.307, 2.41, 14.249], [7.237, 4.316, 22.735], [0.341, 7.744, 19.162], [3.733, 4.313, 22.737], [0.24, 8.126, 21.183], [5.485, 5.464, 22.301], [8.985, 3.983, 20.92], [1.491, 0.738, 11.735], [3.743, 9.552, 22.721], [8.99, 0.201, 22.309], [10.21, 10.156, 16.778], [5.485, 3.983, 20.925], [0.239, 4.316, 22.73], [7.24, 8.122, 21.187], [5.338, 1.486, 18.45], [0.236, 6.755, 22.655], [5.482, 6.71, 20.709], [3.795, 8.074, 19.013], [9.155, 6.879, 18.473], [5.494, 9.24, 20.906], [1.989, 6.715, 20.705], [1.626, 10.319, 15.586], [3.567, 5.538, 18.536], [7.234, 1.498, 22.692], [0.241, 9.553, 22.721], [0.239, 1.497, 22.682], [7.311, 8.879, 17.144], [3.741, 8.123, 21.184], [7.234, 6.756, 22.663], [8.281, 1.205, 14.521], [0.692, 6.486, 14.936], [5.969, 4.932, 17.62], [4.796, 1.945, 16.54], [8.981, 6.712, 20.706], [7.243, 9.552, 22.726], [8.746, 4.953, 18.301], [8.279, 3.104, 13.558], [2.405, 7.96, 16.816], [1.988, 5.464, 22.293], [0.088, 4.089, 15.859], [7.234, 2.869, 21.218], [0.15, 2.724, 18.944], [1.701, 8.401, 15.008], [8.986, 5.463, 22.296], [5.89, 10.136, 17.847], [8.359, 7.197, 16.529], [5.492, 0.201, 22.31], [1.993, 1.459, 20.729], [9.149, 7.053, 14.648], [8.989, 9.24, 20.904], [1.992, 0.201, 22.307], [2.056, 2.405, 16.711], [1.886, 1.585, 18.657], [8.812, 3.106, 17.953], [8.034, 8.238, 13.553], [8.153, 10.332, 16.004], [7.222, 7.616, 18.981], [3.324, 9.653, 12.442], [10.441, 4.072, 12.589], [10.273, 8.67, 15.416], [7.864, 2.947, 16.051], [3.207, 1.248, 15.016], [5.798, 2.634, 12.741], [7.171, 2.448, 18.889], [4.165, 4.043, 16.952]]}, "structure_after_r2SCAN": {"cell_angstrom": [10.5, 10.5, 28.0], "elements": "Si O Si Si Si O O Si O O Si O O O O O Si O Si O O O O Si O Si Si O O O O Si O O O Si Si Si O O O Si Si Si Si O Si O O O O O O Si O O Si O O O O O O O O O Si O O Si O O Hf Hf O O O O Hf O Hf O O O O O O O Hf O O O O Hf Hf O O O Hf Hf O O Hf Hf O O O Hf O O O O O O O Hf Hf O Hf O O O O O O O O Hf O Hf O Hf Hf O O Hf O Hf O Hf O Hf Hf O O O O Sm O O Gd Gd O Sm", "tags": "0001010000011000011101010110001101000011101101101010110000110100111010112122212111221112112122221221222122112211222122111122111212112112212211111111111111", "positions_angstrom": [[4.517, 4.554, 6.254], [3.075, 4.313, 6.948], [4.161, 9.939, 6.271], [7.153, 7.721, 12.254], [8.043, 7.101, 6.337], [4.082, 0.628, 10.365], [4.951, 3.144, 5.598], [3.866, 0.668, 8.752], [1.1, 3.578, 8.614], [8.564, 9.489, 8.703], [5.426, 1.963, 6.615], [9.77, 10.273, 10.894], [4.01, 1.556, 12.789], [9.339, 2.092, 8.342], [1.422, 2.11, 6.507], [8.844, 5.83, 5.74], [1.598, 0.598, 7.088], [4.242, 8.97, 14.852], [3.248, 0.553, 11.777], [7.737, 8.547, 10.995], [9.036, 8.365, 6.399], [2.05, 4.662, 12.629], [6.899, 2.22, 7.18], [1.118, 2.248, 15.478], [2.257, 0.732, 8.566], [5.856, 5.34, 11.074], [9.038, 9.024, 10.164], [7.51, 6.721, 7.834], [4.508, 1.939, 7.969], [8.569, 0.456, 6.446], [3.242, 7.176, 13.36], [1.459, 5.045, 15.654], [5.689, 4.797, 7.361], [1.045, 5.458, 17.175], [2.621, 10.382, 6.052], [6.006, 6.187, 8.133], [9.541, 4.578, 6.456], [8.461, 1.982, 6.961], [9.981, 0.351, 13.401], [5.729, 6.142, 9.684], [10.173, 7.842, 10.189], [9.264, 9.726, 7.235], [2.894, 5.912, 12.185], [7.807, 3.684, 14.59], [1.624, 3.633, 7.061], [2.998, 4.845, 15.417], [0.302, 10.304, 12.14], [5.227, 0.574, 5.8], [6.219, 3.806, 10.969], [0.638, 4.596, 6.197], [4.387, 5.567, 11.749], [5.017, 7.252, 7.412], [0.758, 8.72, 12.474], [4.296, 8.48, 13.284], [9.304, 4.631, 8.089], [4.519, 5.859, 5.263], [5.155, 7.275, 5.786], [0.322, 10.137, 7.28], [6.754, 0.537, 13.572], [5.65, 8.242, 12.548], [6.736, 7.377, 5.402], [6.206, 3.797, 14.352], [4.384, 8.617, 5.365], [4.37, 9.854, 7.911], [6.99, 6.142, 11.945], [9.861, 3.569, 10.556], [0.499, 7.368, 11.499], [8.979, 3.137, 5.939], [8.747, 4.948, 14.308], [10.008, 3.449, 8.974], [1.975, 6.796, 11.136], [10.123, 6.353, 12.407], [4.089, 2.421, 20.925], [2.427, 6.393, 18.302], [9.333, 1.01, 20.44], [4.092, 1.049, 22.4], [2.342, 3.539, 20.623], [3.776, 0.028, 17.506], [0.591, 2.424, 20.921], [5.84, 7.357, 16.686], [4.365, 8.708, 17.051], [10.366, 1.434, 16.2], [5.838, 1.01, 20.439], [4.087, 6.308, 22.371], [4.118, 2.223, 18.815], [1.175, -0.331, 18.102], [9.403, 8.663, 17.781], [2.344, 8.796, 20.611], [5.798, 6.084, 18.32], [1.72, 1.821, 14.089], [7.59, 3.869, 22.444], [0.69, 7.275, 18.87], [4.086, 3.866, 22.446], [0.593, 7.679, 20.892], [5.838, 5.017, 22.009], [9.338, 3.536, 20.629], [1.63, 0.628, 11.648], [4.096, 9.105, 22.43], [9.343, -0.246, 22.017], [10.501, 9.868, 16.609], [5.838, 3.537, 20.634], [0.592, 3.869, 22.438], [7.593, 7.675, 20.896], [5.692, 1.124, 18.148], [0.589, 6.309, 22.363], [5.835, 6.264, 20.417], [4.096, 7.673, 18.756], [9.484, 6.477, 18.217], [5.847, 8.793, 20.614], [2.342, 6.268, 20.413], [1.82, 9.963, 15.42], [3.974, 5.158, 18.124], [7.587, 1.051, 22.401], [0.594, 9.106, 22.43], [0.592, 1.05, 22.391], [7.614, 8.515, 16.967], [4.094, 7.676, 20.893], [7.587, 6.309, 22.372], [8.386, 0.892, 14.436], [0.9, 6.227, 14.685], [6.482, 4.622, 17.381], [5.335, 1.688, 16.271], [9.334, 6.265, 20.414], [7.596, 9.106, 22.435], [9.185, 4.548, 18.006], [8.338, 2.711, 13.332], [2.658, 7.599, 16.595], [2.341, 5.017, 22.002], [0.497, 3.752, 15.32], [7.587, 2.423, 20.926], [0.529, 2.362, 18.722], [1.898, 8.098, 14.829], [9.34, 5.017, 22.004], [6.157, 9.703, 17.719], [8.606, 6.787, 16.291], [5.845, -0.245, 22.018], [2.346, 1.012, 20.438], [9.362, 6.832, 14.453], [9.342, 8.794, 20.612], [2.345, -0.245, 22.016], [2.402, 2.199, 16.512], [2.25, 1.246, 18.375], [9.187, 2.696, 17.758], [8.02, 7.971, 13.583], [8.408, 10.118, 15.98], [7.563, 7.242, 18.733], [3.446, 9.599, 12.504], [10.437, 3.996, 12.583], [10.462, 8.382, 15.214], [8.2, 2.676, 15.828], [3.593, 0.813, 14.99], [6.062, 2.382, 12.539], [7.508, 2.05, 18.625], [4.744, 3.85, 16.312]]}, "notes_on_the_results": {"known_limit": "Where our DFT code holds a lanthanide's 4f shell in the core, it uses pslibrary's PAW files with an added f projector. That projector was set by agreement with VASP, so a repeat in VASP isn't wholly independent. "}, "run_times": ["melt and quench of 2 cells with the learned potential PET-MAD, 64 runs (154 atoms): 2,703 to 4,880 s each on 4 vCPUs (AMD EPYC).", "r²SCAN relaxation in VASP, 128 runs (154 atoms): 825 to 3,685 s each on 16 vCPUs (AMD EPYC, Intel Xeon).", "HSE06 single point in VASP, 4 runs (154 atoms): 1,452 to 1,565 s each on 16 vCPUs (AMD EPYC)."]}